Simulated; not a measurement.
{"formula": "C9H13NO4", "space_group": "P2_1", "property": "electric field gradients and quadrupole couplings", "method": {"name": "r²SCAN+rVV10", "program": "dft", "known_error": "In our tests on 74 crystals, 83 quadrupole couplings of various elements lay typically 10% from the measured ones, and within 25% four times in five, though small ones can be far off."}, "notes": ["The gradients are for atoms at rest. Vzz is the tensor's principal value of largest size. A coupling is the size of eQVzz/h, for the isotope's tabulated quadrupole moment Q (Stone, IAEA, INDC(NDS)-0833, 2021). A site's number counts its element's sites in the structure's order.", "Our tests had no ²H, and no ¹⁴N in a molecule. Where water or a CH₃, NH₃ or NH₄ group turns, a measured coupling is an average, and can be far smaller.", "The remaining notes are on the crystal's structure and ground state.", "In a crystal of molecules, the gap in r²SCAN+rVV10 was typically 35 to 45% narrower than by G₀W₀ in our tests."], "caution": "Some of these results are doubtful; see the notes after them.", "structure": {"cell": {"a": 6.109, "b": 8.072, "c": 10.159, "beta": 105.14}, "sites": [["C", "2a", -0.0005, 0, 0.199], ["C", "2a", 0.0629, 0.7429, 0.6521], ["C", "2a", 0.0528, 0.682, 0.7883], ["C", "2a", 0.1136, 0.9946, 0.0826], ["C", "2a", 0.2317, 0.8381, 0.6361], ["C", "2a", 0.1996, 0.6532, 0.2642], ["C", "2a", 0.2116, 0.1671, 0.0882], ["C", "2a", 0.3025, 0.8231, 0.2614], ["C", "2a", 0.4523, 0.3327, 0.6587], ["H", "2a", -0.0003, 0.9666, -0.0166], ["H", "2a", 0.0198, 0.6537, 0.2101], ["H", "2a", 0.0761, 0.2072, 0.4338], ["H", "2a", 0.1501, 0.4215, 0.8164], ["H", "2a", 0.2097, 0.7116, 0.8654], ["H", "2a", 0.2345, 0.8837, 0.5363], ["H", "2a", 0.2168, 0.6146, 0.3694], ["H", "2a", 0.286, 0.5635, 0.2151], ["H", "2a", 0.3693, 0.873, 0.7232], ["H", "2a", 0.3523, 0.2447, 0.7003], ["H", "2a", 0.3876, 0.458, 0.6629], ["H", "2a", 0.4379, 0.3002, 0.5525], ["H", "2a", 0.4839, 0.8904, 1.0172], ["O", "2a", 0.1337, 0.2673, 0.172], ["O", "2a", 0.1793, 0.9474, 0.3109], ["O", "2a", 0.2808, 0.8684, 0.1191], ["O", "2a", 0.4161, 0.3762, 0.043], ["N", "2a", 0.35, 0.2094, 0.0198]], "relaxed_in": "r²SCAN+rVV10", "starting_structure": "a measured one from the Crystallography Open Database"}, "values": {"sites": {"C1": {"Vzz_1e21_V_per_m2": 3.71, "asymmetry": 0.28}, "C2": {"Vzz_1e21_V_per_m2": 2.58, "asymmetry": 0.8}, "C3": {"Vzz_1e21_V_per_m2": 4.71, "asymmetry": 0.15}, "C4": {"Vzz_1e21_V_per_m2": 3.66, "asymmetry": 0.56}, "C5": {"Vzz_1e21_V_per_m2": 3.78, "asymmetry": 0.17}, "C6": {"Vzz_1e21_V_per_m2": 0.72, "asymmetry": 0.52}, "C7": {"Vzz_1e21_V_per_m2": -2.91, "asymmetry": 0.33}, "C8": {"Vzz_1e21_V_per_m2": -4.2, "asymmetry": 0.99}, "C9": {"Vzz_1e21_V_per_m2": 0.68, "asymmetry": 0.27}, "H1": {"Vzz_1e21_V_per_m2": 2.61, "asymmetry": 0.06, "isotope": "2H", "quadrupole_coupling_size_MHz": 0.181, "highest_NQR_line_MHz": 0.138}, "H2": {"Vzz_1e21_V_per_m2": 2.77, "asymmetry": 0.03, "isotope": "2H", "quadrupole_coupling_size_MHz": 0.191, "highest_NQR_line_MHz": 0.145}, "H3": {"Vzz_1e21_V_per_m2": 2.87, "asymmetry": 0.05, "isotope": "2H", "quadrupole_coupling_size_MHz": 0.198, "highest_NQR_line_MHz": 0.151}, "H4": {"Vzz_1e21_V_per_m2": 2.7, "asymmetry": 0.05, "isotope": "2H", "quadrupole_coupling_size_MHz": 0.186, "highest_NQR_line_MHz": 0.142}, "H5": {"Vzz_1e21_V_per_m2": 2.56, "asymmetry": 0.04, "isotope": "2H", "quadrupole_coupling_size_MHz": 0.177, "highest_NQR_line_MHz": 0.135}, "H6": {"Vzz_1e21_V_per_m2": 2.82, "asymmetry": 0.02, "isotope": "2H", "quadrupole_coupling_size_MHz": 0.195, "highest_NQR_line_MHz": 0.147}, "H7": {"Vzz_1e21_V_per_m2": 2.8, "asymmetry": 0.03, "isotope": "2H", "quadrupole_coupling_size_MHz": 0.193, "highest_NQR_line_MHz": 0.146}, "H8": {"Vzz_1e21_V_per_m2": 2.74, "asymmetry": 0.02, "isotope": "2H", "quadrupole_coupling_size_MHz": 0.189, "highest_NQR_line_MHz": 0.143}, "H9": {"Vzz_1e21_V_per_m2": 2.77, "asymmetry": 0.04, "isotope": "2H", "quadrupole_coupling_size_MHz": 0.191, "highest_NQR_line_MHz": 0.146}, "H10": {"Vzz_1e21_V_per_m2": 2.78, "asymmetry": 0.03, "isotope": "2H", "quadrupole_coupling_size_MHz": 0.192, "highest_NQR_line_MHz": 0.145}, "H11": {"Vzz_1e21_V_per_m2": 2.78, "asymmetry": 0.02, "isotope": "2H", "quadrupole_coupling_size_MHz": 0.192, "highest_NQR_line_MHz": 0.145}, "H12": {"Vzz_1e21_V_per_m2": 2.79, "asymmetry": 0.03, "isotope": "2H", "quadrupole_coupling_size_MHz": 0.193, "highest_NQR_line_MHz": 0.146}, "H13": {"Vzz_1e21_V_per_m2": 3.49, "asymmetry": 0.16, "isotope": "2H", "quadrupole_coupling_size_MHz": 0.241, "highest_NQR_line_MHz": 0.191}, "O1": {"Vzz_1e21_V_per_m2": 15.8, "asymmetry": 0.71, "isotope": "17O", "quadrupole_coupling_size_MHz": 9.79, "highest_NQR_line_MHz": 2.72}, "O2": {"Vzz_1e21_V_per_m2": -18.7, "asymmetry": 0.89, "isotope": "17O", "quadrupole_coupling_size_MHz": 11.6, "highest_NQR_line_MHz": 3.12}, "O3": {"Vzz_1e21_V_per_m2": -19.4, "asymmetry": 0.86, "isotope": "17O", "quadrupole_coupling_size_MHz": 12.0, "highest_NQR_line_MHz": 3.25}, "O4": {"Vzz_1e21_V_per_m2": 20.6, "asymmetry": 0.77, "isotope": "17O", "quadrupole_coupling_size_MHz": 12.7, "highest_NQR_line_MHz": 3.5}, "N": {"Vzz_1e21_V_per_m2": 10.2, "asymmetry": 0.83, "Vzz_axis": "at 55° to its shortest bond (to C)", "isotope": "14N", "quadrupole_coupling_size_MHz": 5.03, "highest_NQR_line_MHz": 4.82}}}, "ground_state": {"method": "r²SCAN+rVV10", "program": "dft", "energy_above_hull_meV_per_atom": 300, "magnetic_order": "none"}, "notes_on_the_results": {"notes": ["By Löwdin's projections, N's p orbital along the axis of Vzz holds 0.90 electrons, and the two across it 1.40 each on average. These counts move charge from anions to cations, so they compare only between sites with like neighbours, and to about 0.03 electron. In our tests such counts followed large changes of a gradient, but not always those of about 10%.", "Where the asymmetry is near 1, Vzz's sign and axis say little.", "The remaining notes are on the crystal's structure and ground state.", "Its volume ends 8% smaller than in the measured structure from which it began. The calculation leaves out thermal and zero-point expansion."]}, "run_times": {"this_property": ["r²SCAN+rVV10 single point with electric field gradients (54 atoms, 90 k-points): 28 s on 16 vCPUs (AMD EPYC).", "r²SCAN+rVV10 single point (54 atoms, 90 k-points): 33 s on 16 vCPUs (AMD EPYC).", "Together these used 16 vCPU-minutes."]}}